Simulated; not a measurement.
{"material": "amorphous Ge₃₂Se₆₈", "family": "infrared chalcogenide glasses", "design": {"base": "Se", "second": "Ge", "second_percent": 32, "third": null, "third_percent": 0, "fourth": null, "fourth_percent": 0}, "nominal_atomic_percent": {"Ge": 32.0, "Se": 68.0}, "method": "One cell of this glass, which learned potentials quenched from the melt and DFT then relaxed. One cell's values scatter about the glass's. The melts were cooled under a load, which was chosen to bring six trial glasses near their measured densities. So fast a quench leaves more disorder than a real glass has, and the composition may really crystallise or unmix. VASP then calculated the cells in r²SCAN+rVV10 at one k-point, without spin. A cell counts as relaxed if no force is over 0.15 eV/Å. A learned potential proposes how the ions follow a strain or a field, and directions in which it slides are pinned. That can leave one cell's modulus a fifth too high. The moduli are Voigt's averages, an upper bound. Neighbours are counted within 0.4 Å of the sum of their covalent radii but not across four-membered rings, and their means are over the atoms. The mean bond length averages each kind of bond's median. The formation energy is from the elements' crystals and molecules, whose runs had their own cutoff and k-meshes, with no correction. The electrons' responses are plain r²SCAN's. The spectrum is of independent electrons on a finer mesh, with the empty bands raised by HSE06's shift. Tauc's line is fitted where α is 100,000 to 400,000 per cm. The index is at 1550 nm, from that spectrum alone. The index leaves out the defects' absorption, below the Tauc gap or under 0.25 eV in r²SCAN. A nearly gapless cell's index can be a fifth from the others'.", "check_against_measurements": {"summary": "Against measurements on chalcogenide films and glasses, this method's mean error, and its root-mean-square error in a change, were: density 3% low and 4% (32 cases, and 1 with no value); Young's modulus 14% low and 20% (32 cases); index 7% high and 11% (18 cases); dielectric constant κ 4% high and 24% (8 cases, and 2 with no value); Tauc gap 22% low and 29% (27 cases). Over amorphous materials of all sorts, they were 1% high and 2% for 50 bond lengths, and 1% high and 13% for 53 coordination numbers. Between like materials the Tauc gap did no better than predicting no change. There were too few cases to judge dielectric constant κ. No formation energy or thermal conductivity was compared.", "properties": {"density": {"bar": "met", "least_change_taken_as_resolved": "10%"}, "Young's modulus": {"bar": "missed, with an error in a change of 20%, against a bar of 13% and 44% for predicting no change", "least_change_taken_as_resolved": "22%"}, "refractive index": {"bar": "missed, with an error in a change of 11%, against a bar of 3.5% and 22% for predicting no change", "least_change_taken_as_resolved": "13%"}, "mean bond length": {"bar": "missed, with an error in a change of 2.7% among films, against a bar of 2% and 22% for predicting no change", "least_change_taken_as_resolved": "4%"}, "mean coordination number": {"bar": "missed, with an error in a change of 13% (15% among films), against a bar of 10% and 69% for predicting no change", "least_change_taken_as_resolved": "17%"}}, "failed": {"Tauc gap, between like materials": "an error in a change of 29%, against a bar of 9% and 24% for predicting no change"}}, "atoms_in_the_cell": {"Ge": 32, "Se": 68}, "density_g_per_cm3": 4.204, "youngs_modulus_gpa": 19.169, "mean_coordination": 2.64, "mean_bond_length_angstrom": 2.382, "formation_energy_ev_per_atom": -0.191, "static_dielectric_constant": 9.183, "refractive_index": 2.537, "tauc_gap_ev": 1.48, "bulk_modulus_gpa": 13.188, "shear_modulus_gpa": 7.621, "electronic_dielectric_constant": 6.513, "hse06_gap_between_levels_at_gamma_ev": 0.72, "failures": [], "structure_from_the_learned_potential": {"cubic_cell_side_angstrom": 14.442, "positions_angstrom": {"Ge": [[13.928, 14.189, 14.101], [8.458, 10.17, 1.425], [13.446, 5.666, 11.028], [8.973, 11.876, 12.827], [0.051, 3.223, 8.532], [5.151, 0.589, 10.297], [7.314, 5.109, 14.194], [10.487, 14.343, 13.969], [3.141, 11.979, 2.821], [9.473, 7.236, 1.781], [10.729, 6.746, 5.323], [0.856, 6.15, 3.49], [5.06, 2.724, 12.635], [6.859, 0.386, 6.982], [2.69, 8.426, 6.842], [0.856, 11.11, 5.451], [5.527, 5.041, 3.173], [10.136, 9.763, 7.217], [7.945, 9.778, 9.937], [13.233, 1.232, 5.846], [2.25, 11.854, 14.272], [13.66, 1.287, 2.203], [5.59, 1.696, 4.548], [12.282, 12.724, 6.005], [0.304, 5.802, 14.357], [4.313, 9.396, 9.764], [2.352, 1.459, 9.324], [7.543, 4.615, 6.351], [5.536, 6.822, 7.778], [10.556, 7.512, 10.42], [3.881, 5.931, 0.051], [6.731, 12.751, 3.748]], "Se": [[1.977, 2.566, 7.271], [9.657, 5.431, 7.051], [11.653, 8.384, 12.358], [12.987, 7.218, 0.623], [12.966, 6.79, 6.245], [0.854, 4.473, 1.782], [9.677, 11.221, 10.646], [11.666, 8.593, 8.583], [7.854, 13.013, 5.869], [5.013, 0.338, 12.654], [0.825, 1.523, 0.45], [6.095, 0.363, 2.674], [0.513, 12.528, 12.803], [7.4, 8.268, 2.371], [6.846, 6.218, 4.744], [5.822, 6.798, 13.509], [12.463, 2.955, 7.327], [7.317, 0.363, 9.324], [8.785, 12.137, 2.724], [3.323, 6.235, 6.659], [6.931, 3.817, 1.716], [10.134, 9.022, 4.972], [14.0, 13.879, 7.202], [10.929, 12.008, 14.165], [2.107, 7.125, 13.511], [3.818, 10.848, 12.84], [13.97, 4.986, 5.202], [13.076, 10.979, 4.632], [11.366, 0.181, 4.862], [0.267, 1.637, 10.335], [1.985, 13.027, 4.613], [0.87, 8.86, 8.331], [3.976, 6.625, 2.354], [4.6, 0.533, 6.36], [13.767, 7.996, 11.444], [0.383, 1.885, 4.203], [10.009, 1.171, 1.509], [9.506, 5.952, 14.182], [7.824, 2.289, 5.489], [3.546, 3.541, 14.238], [6.006, 10.875, 10.633], [2.418, 10.18, 10.984], [8.43, 14.194, 12.818], [0.582, 5.395, 9.267], [10.646, 9.25, 1.302], [10.696, 12.058, 7.603], [7.31, 3.446, 12.457], [13.164, 13.439, 1.779], [5.167, 10.969, 3.645], [3.393, 13.773, 9.321], [7.345, 10.462, 13.796], [14.021, 7.972, 2.603], [12.276, 0.733, 12.687], [7.838, 9.603, 7.597], [1.899, 9.109, 4.705], [4.386, 9.97, 7.456], [11.767, 2.68, 1.698], [6.153, 4.386, 8.167], [11.208, 5.222, 10.356], [4.652, 7.141, 10.125], [4.09, 3.432, 4.153], [3.505, 13.49, 1.025], [0.826, 11.173, 7.855], [10.499, 5.664, 3.236], [8.223, 7.529, 10.7], [13.856, 4.22, 12.856], [4.23, 2.883, 10.243], [1.784, 10.412, 1.673]]}}, "structure_relaxed_by_dft": {"cubic_cell_side_angstrom": 14.485, "positions_angstrom": {"Ge": [[13.94, 14.269, 14.138], [8.492, 10.189, 1.409], [13.462, 5.655, 11.132], [9.038, 11.87, 12.86], [14.452, 3.204, 8.61], [5.194, 0.632, 10.279], [7.338, 5.071, 14.236], [10.49, 14.353, 14.062], [3.128, 12.115, 2.777], [9.466, 7.236, 1.785], [10.746, 6.761, 5.316], [1.039, 6.005, 3.787], [5.075, 2.691, 12.747], [6.818, 0.469, 6.954], [2.742, 8.481, 6.864], [0.943, 11.15, 5.433], [5.502, 5.129, 3.153], [10.202, 9.755, 7.22], [7.992, 9.821, 9.96], [13.299, 1.205, 5.914], [2.251, 12.004, 14.265], [13.653, 1.282, 2.26], [5.535, 1.785, 4.509], [12.39, 12.69, 5.984], [0.356, 5.717, 14.476], [4.363, 9.49, 9.823], [2.35, 1.5, 9.382], [7.502, 4.704, 6.384], [5.551, 6.859, 7.868], [10.607, 7.573, 10.459], [3.885, 5.885, 14.481], [6.737, 12.87, 3.696]], "Se": [[1.9, 2.582, 7.326], [9.623, 5.475, 7.045], [11.694, 8.404, 12.416], [13.118, 7.056, 0.85], [12.935, 6.566, 6.218], [1.16, 4.441, 1.796], [9.733, 11.262, 10.664], [11.727, 8.556, 8.572], [7.856, 13.169, 5.818], [5.015, 0.285, 12.617], [0.708, 1.621, 0.456], [6.05, 0.433, 2.636], [0.52, 12.666, 12.782], [7.38, 8.296, 2.316], [6.791, 6.299, 4.768], [5.816, 6.636, 13.353], [12.42, 2.807, 7.485], [7.355, 0.423, 9.275], [8.799, 12.177, 2.712], [3.329, 6.261, 6.792], [6.966, 3.874, 1.781], [10.132, 9.046, 4.973], [14.108, 13.85, 7.199], [10.98, 12.012, 14.235], [2.107, 7.048, 13.477], [3.86, 10.996, 12.866], [13.642, 4.758, 4.894], [13.179, 10.879, 4.689], [11.486, 0.127, 4.837], [0.277, 1.602, 10.421], [1.931, 13.135, 4.563], [0.888, 8.938, 8.289], [4.073, 6.736, 2.223], [4.559, 0.583, 6.321], [13.809, 7.991, 11.517], [0.374, 1.896, 4.237], [10.018, 1.077, 1.6], [9.513, 5.958, 14.212], [7.768, 2.352, 5.469], [3.542, 3.489, 14.384], [6.073, 10.959, 10.676], [2.453, 10.228, 11.071], [8.429, 14.178, 12.906], [0.516, 5.377, 9.315], [10.67, 9.244, 1.304], [10.708, 12.075, 7.502], [7.369, 3.31, 12.597], [13.183, 13.472, 1.772], [5.166, 11.1, 3.583], [3.44, 13.875, 9.265], [7.41, 10.434, 13.799], [14.321, 7.883, 2.683], [12.232, 0.745, 12.751], [7.902, 9.653, 7.618], [2.061, 9.199, 4.685], [4.428, 10.046, 7.508], [11.717, 2.643, 1.784], [6.126, 4.392, 8.212], [11.222, 5.263, 10.425], [4.647, 7.227, 10.206], [4.039, 3.536, 4.165], [3.472, 13.658, 0.989], [0.952, 11.254, 7.839], [10.485, 5.659, 3.232], [8.261, 7.576, 10.734], [13.859, 4.184, 12.936], [4.268, 2.912, 10.292], [1.799, 10.53, 1.609]]}}, "run_times": ["melt and quench on a learned NEP in LAMMPS, and an anneal on PET-MAD-S 1.6, 6 runs (100 atoms): 703 to 922 s each on 4 vCPUs (Intel Xeon).", "r²SCAN+rVV10 relaxation in VASP, 6 runs (100 atoms): 355 to 1,779 s each on 16 vCPUs (AMD EPYC, Intel Xeon).", "r²SCAN response to a field in VASP, 4 runs (100 atoms): 1,090 to 2,233 s each on 16 vCPUs (AMD EPYC, Intel Xeon).", "r²SCAN+rVV10 force constants in VASP, 4 runs (100 atoms): 424 to 701 s each on 16 vCPUs (AMD EPYC, Intel Xeon).", "r²SCAN+rVV10 elastic constants in VASP, 6 runs (100 atoms): 598 to 1,187 s each on 16 vCPUs (AMD EPYC, Intel Xeon).", "HSE06 levels in VASP, 4 runs (100 atoms): 159 to 283 s each on 16 vCPUs (AMD EPYC, Intel Xeon).", "r²SCAN optical spectrum in VASP, 4 runs (100 atoms): 436 to 588 s each on 16 vCPUs (AMD EPYC, Intel Xeon)."]}